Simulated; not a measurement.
{"formula": "VIrSi", "space_group": "Pnma", "property": "Mössbauer parameters", "of": {"nucleus": "193Ir"}, "method": {"name": "r²SCAN", "program": "dft", "known_error": "These runs use the DFT code's usual PAW data, as the ground state did."}, "notes": ["The hyperfine field rests on the calculated magnetic order, leaves out its orbital and dipolar parts, which can be as large, and isn't given as a value. It has hardly been tested at this nucleus, and may be several times off.", "Spin–orbit coupling is left out, which can move the gradients at and beside Ir. In our tests it moved some heavy elements' by next to nothing, and Bi's in Bi₂Se₃ by over half.", "The gradients are those of the magnetic state, whose order, uneven filling of the orbitals or slight distortion can give a site a gradient or an asymmetry that the structure's symmetry forbids.", "The remaining notes are on the crystal's structure and ground state.", "r²SCAN can give a metal moments that are too large, or that the real one lacks, and can choose the wrong order.", "r²SCAN's large moments on V made several metals' volumes over 5% too large in our tests."], "values": {"sites": {"Ir": {"isomer_shift_mm_per_s": 0.53, "quadrupole_splitting_mm_per_s": -1.23, "Vzz_1e21_V_per_m2": -7.28, "asymmetry": 0.76, "Vzz_axis": "at 27° to its shortest bond (to Si)", "contact_hyperfine_field_T": null}}}, "structure": {"cell": {"a": 6.127, "b": 3.899, "c": 7.054}, "sites": [["V", "4c", 0.0242, 0.25, 0.177], ["Ir", "4c", 0.1592, 0.25, 0.5554], ["Si", "4c", 0.2732, 0.25, 0.8729]], "relaxed_in": "r²SCAN", "starting_structure": "a calculated one from the Open Quantum Materials Database"}, "ground_state": {"method": "r²SCAN", "program": "dft", "energy_above_hull_meV_per_atom": 0, "magnetic_order": "antiferromagnetic"}, "notes_on_the_results": {"notes": ["The parameters are for atoms at rest. Velocities are for the γ ray of 73 keV. The splitting has the sign of eQVzz, for the ground level's tabulated quadrupole moment Q of +751 mb (Stone, IAEA, INDC(NDS)-0833, 2021).", "At Ir the calculation gives a contact hyperfine field of size 26.9 T.", "By Löwdin's projections in the DFT code, Ir's d orbitals hold 8.09 electrons, and dxy + dx²−y² − (dxz + dyz)/2 − dz² is +0.01, with z along the axis of Vzz. These counts move charge from anions to cations, so they compare only between sites with like neighbours, and to about 0.03 electron. A positive imbalance makes Vzz more positive, but uneven p orbitals, which aren't counted, often outweigh it.", "The isomer shift is against Ir metal, from the density at the nucleus by a straight line that is fitted to the measured shifts of 7 sites. So few sites make the known error itself unsure, and five of them are complex ions, which we calculated in salts of our own choice."]}, "run_times": {"this_property": ["r²SCAN single point with electric field gradients (12 atoms, 1,120 k-points, spin-polarised): 82 s on 16 vCPUs (Intel Xeon).", "r²SCAN single point with electric field gradients on a coarser k-mesh as a check (12 atoms, 540 k-points, spin-polarised): 2.1 min on 4 vCPUs (Intel Xeon).", "r²SCAN single point (12 atoms, 540 k-points, spin-polarised): 62 s on 16 vCPUs (AMD EPYC).", "Together these used 47 vCPU-minutes."]}}